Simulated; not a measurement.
{"formula": "La2TeS2", "space_group": "P-3m1", "property": "electronic permittivity and Born charges", "method": {"name": "HSE06 perturbation theory, with the ions held, on the structure from r²SCAN+rVV10", "program": "dft", "known_error": "In our tests of HSE06 on 19 crystals without moments, the electronic permittivity was typically 2% from the measured one, and at worst 35% too low."}, "notes": ["The indices and the reflectance, at normal incidence, hold well below the gap and above the vibrations, and the polarisability is by Clausius and Mossotti's relation. A single permittivity is a mean over directions, and the single index and the reflectance follow from the mean electronic permittivity. The principal indices are listed lowest first, and the birefringence is their spread.", "Tensors have x along a and y in the plane of a and b, and a Born tensor is that of the atom at its site's listed position, with a row for each direction of the field.", "The structure's stability wasn't tested in HSE06.", "The values leave out spin–orbit coupling.", "The remaining notes are on the crystal's structure and ground state.", "The gap in r²SCAN+rVV10 is typically 20 to 30% too narrow, by our tests."], "structure": {"cell": {"a": 4.72, "c": 7.802}, "sites": [["La", "2d", "1/3", "2/3", 0.2658], ["Te", "1a", 0, 0, 0], ["S", "2d", "1/3", "2/3", 0.6365]], "relaxed_in": "r²SCAN+rVV10", "starting_structure": "a guess, made by putting other elements into another crystal's structure, and relaxing or resizing it with learned potentials"}, "values": {"electronic_permittivity": 6.42, "refractive_index": 2.53, "principal_refractive_indices": [2.528, 2.538, 2.538], "birefringence": 0.01, "reflectance_below_the_gap": 0.189, "electronic_polarisability_Å3_per_formula_unit": 23.1, "electronic_permittivity_tensor": [[6.44, 0, 0], [0, 6.44, 0], [0, 0, 6.39]], "born_charges_e": [{"site": "La", "mean": 4.02, "tensor": [[4.13, 0, 0], [0, 4.13, 0], [0, 0, 3.8]]}, {"site": "Te", "mean": -2.52, "tensor": [[-2.55, 0, 0], [0, -2.55, 0], [0, 0, -2.45]]}, {"site": "S", "mean": -2.76, "tensor": [[-2.85, 0, 0], [0, -2.85, 0], [0, 0, -2.58]]}]}, "ground_state": {"method": "r²SCAN+rVV10", "program": "dft", "energy_above_hull_meV_per_atom": 0, "magnetic_order": "none"}, "run_times": {"this_property": ["HSE06 single point (5 atoms, 36 k-points): 7 s on 16 vCPUs (AMD EPYC).", "HSE06 DFPT permittivity and Born charges with their ground state (5 atoms, 36 k-points, further k-points of its own for the field's response): 33 s on 16 vCPUs (AMD EPYC).", "Together these used 11 vCPU-minutes."]}}